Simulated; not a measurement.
{"formula": "C13H13Cl4N2OSb", "space_group": "P-1", "property": "orbital make-up of the electronic states", "method": {"name": "r²SCAN+rVV10, with Löwdin's projections of the states", "program": "our DFT code", "known_error": "In our tests on 61 crystals, our DFT code and VASP agreed within 0.05 eV on a centre and 1 point on a share nine times in ten, but another choice of orbitals often changes a share by 10 to 60% of itself, and typically moves a centre by 0.1 eV, or by 0.3 for an early metal's d and 0.7 for a metal's p."}, "notes": ["Our DFT code projects the states on free atoms' orbitals, made orthogonal by Löwdin's method, and our own script averages over energy, so counts and shares are approximate.", "A shell's centre is the mean energy of the middle 80% of its filled states, over all its element's atoms, and its marks are the means around their 10% and 90% points. Its count includes its share of the bonds, so a formally empty shell has one too.", "Energies are from the valence-band top, and states are counted down to −12 eV, or −17 for Sb 5s. A shell may have gaps between its marks, so its centre is a mean and needn't be a level. Weight in a distant band can pull a mark far out, and the centre too.", "The shares of the highest filled and the lowest empty state are means over any states that are degenerate with them. Those within 0.3 eV can differ, since a flatter band nearby can outweigh that state.", "The rest of the states lies in shells that aren't named, such as most elements' outer s, or in no orbital, as between the atoms.", "These states are calculated without spin–orbit coupling, which would split Sb 5p.", "The remaining notes are on the crystal's structure and ground state.", "In a crystal of molecules, the gap in r²SCAN+rVV10 was typically 35 to 45% narrower than by G₀W₀ in our tests."], "caution": "Some of these results are doubtful; see the notes after them.", "values": {"filled_shells": {"N 2p": {"electrons_per_atom": 3.6, "centre_eV": -5.1, "lower_mark_eV": -10.6, "upper_mark_eV": -0.7}, "H 1s": {"electrons_per_atom": 0.7, "centre_eV": -6.01, "lower_mark_eV": -11.1, "upper_mark_eV": -2.6}, "Sb 5s": {"electrons_per_atom": 1.9, "centre_eV": -6.89, "lower_mark_eV": -12.5, "upper_mark_eV": -0.1}, "Sb 5p": {"electrons_per_atom": 1.6, "centre_eV": -3.53, "lower_mark_eV": -3.9, "upper_mark_eV": -2.0}, "C 2p": {"electrons_per_atom": 2.8, "centre_eV": -5.01, "lower_mark_eV": -9.8, "upper_mark_eV": -1.2}, "O 2p": {"electrons_per_atom": 4.9, "centre_eV": -3.79, "lower_mark_eV": -8.7, "upper_mark_eV": -0.7}, "Cl 3p": {"electrons_per_atom": 5.5, "centre_eV": -1.97, "lower_mark_eV": -3.8, "upper_mark_eV": -0.9}}, "shares_within_0.3_eV_of_the_valence_band_top_percent": {"Cl 3p": 68, "Sb 5s": 19, "C 2p": 5, "Sb 5p": 5, "O 2p": 1, "N 2p": 1, "the rest": 1}, "shares_within_0.3_eV_of_the_conduction_band_bottom_percent": {"C 2p": 73, "N 2p": 22, "Sb 5p": 1, "the rest": 3}, "shares_of_the_highest_filled_state_percent": {"Cl 3p": 63, "Sb 5s": 18, "C 2p": 11, "Sb 5p": 4, "N 2p": 2, "O 2p": 1, "the rest": 1}, "shares_of_the_lowest_empty_state_percent": {"C 2p": 73, "N 2p": 22, "Sb 5p": 1, "Cl 3p": 1, "the rest": 3}}, "structure": {"cell": {"a": 7.294, "b": 9.807, "c": 12.298, "alpha": 77.98, "beta": 72.33, "gamma": 74.4}, "sites": [["N", "2i", 0.0884, 0.1491, 0.1759], ["N", "2i", 0.1124, 0.1739, 0.9459], ["H", "2i", 0.014, 0.7594, 0.6748], ["H", "2i", 0.0066, 0.239, 0.1354], ["H", "2i", 0.0532, 0.2835, 0.7944], ["H", "2i", 0.1634, 0.0288, 0.4362], ["H", "2i", 0.1475, 0.5753, 0.0418], ["H", "2i", 0.1847, 0.4224, 0.9743], ["H", "2i", 0.2416, 0.5709, 0.8008], ["H", "2i", 0.2406, 0.0877, 0.6778], ["H", "2i", 0.3536, 0.8162, 0.3371], ["H", "2i", 0.3864, 0.5023, 0.9578], ["H", "2i", 0.4051, 0.8562, 0.7741], ["H", "2i", 0.467, 0.6994, 0.1598], ["H", "2i", 0.4862, 0.7158, 0.9521], ["Sb", "2i", 0.3127, 0.4254, 0.4389], ["C", "2i", 0.0746, 0.1464, 0.2867], ["C", "2i", 0.1275, 0.1833, 0.8349], ["C", "2i", 0.1715, 0.0273, 0.3472], ["C", "2i", 0.1926, 0.0382, 0.117], ["C", "2i", 0.2038, 0.0502, 0.9974], ["C", "2i", 0.2281, 0.5235, 0.9657], ["C", "2i", 0.2328, 0.0718, 0.7689], ["C", "2i", 0.2769, 0.9105, 0.2917], ["C", "2i", 0.2888, 0.9128, 0.175], ["C", "2i", 0.3118, 0.9311, 0.9396], ["C", "2i", 0.324, 0.9451, 0.8216], ["C", "2i", 0.395, 0.7951, 0.1135], ["C", "2i", 0.4052, 0.8043, 0.0001], ["O", "2i", 0.1814, 0.6194, 0.8688], ["Cl", "2i", 0.0312, 0.2964, 0.5364], ["Cl", "2i", 0.2863, 0.4215, 0.2454], ["Cl", "2i", 0.3697, 0.4427, 0.6642], ["Cl", "2i", 0.4524, 0.8025, 0.5563]], "relaxed_in": "r²SCAN+rVV10", "starting_structure": "a measured one from the Crystallography Open Database"}, "ground_state": {"method": "r²SCAN+rVV10", "program": "our DFT code", "energy_above_hull_meV_per_atom": 178, "magnetic_order": "none"}, "notes_on_the_results": {"notes": ["What a shell has below the lowest energy that is counted, as in the 2s bands of N, O and F, is left out, so its count can be short. That limit may run through a band here, so the marks and centres of N 2p and H 1s may depend on it.", "The remaining notes are on the crystal's structure and ground state.", "Its volume ends 6% smaller than in the measured structure from which it began. The calculation leaves out thermal and zero-point expansion."]}, "run_times": {"this_property": ["Our DFT code, r²SCAN+rVV10 single point with density of states (68 atoms, 36 k-points, 270-point k-mesh for the density of states): 7.3 min on 16 vCPUs (Intel Xeon)."]}}